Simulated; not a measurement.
{"formula": "Mg2C3", "space_group": "C2/m", "property": "barrier to an ion's migration", "of": {"ion": "Mg", "charge": 2, "mechanism": "interstitial", "path": "the easiest"}, "method": {"name": "r²SCAN in a supercell, on paths from nudged elastic bands in the learned potential PET-MAD", "program": "The DFT code, with UPET 0.3.1 and ASE 3.30 for the paths", "known_error": "For insulators' own interstitials we have compared only four barriers with measurements, and plain r²SCAN was 0.2 to 0.4 eV too low for F in three fluorites, and 0.06 for Ag in AgBr."}, "notes": ["The barrier is the least energy, above the lowest form of one isolated interstitial, at which the hops that were found join into an endless path. The energy to make the interstitial, its binding to other defects, and zero-point motion are left out.", "The supercell has 60 atoms and repeats every 9.0 Å, with the crystal's lattice held. The interstitial is made by adding Mg²⁺, against a uniform background charge, so no polaron goes with it.", "The potential's own figures, the hops' lengths and the size corrections come from structures that the learned potential PET-MAD relaxed and DFT didn't. The potential was trained on r²SCAN, and has no notion of charge.", "Each energy has its own size correction, for the strain between the defect and its periodic copies, which the potential finds in a cell of 300 atoms. By a sum over point charges, the charge's interaction with its copies makes the barrier too high by about 0.4 eV divided by the static permittivity, which wasn't calculated.", "The search follows a limited number of forms and hops, and can miss a lower path.", "Fixed settings of the search for hops, unless a run says otherwise: BFGS relaxes the defect's forms to 0.015 eV/Å or for 150 steps, whichever comes first. Each hop is first relaxed halfway along, in up to 5 of the roomiest ways past the atoms in between. Only hops that may bear on a barrier, and a few more, get a band, by one of those ways. Another way gets one only if its middle lies below that band's top, so a lower way can be missed. A band starts with 5 to 9 images between its ends, and has springs of 1 eV/Å² and the improved tangent. FIRE moves it to 0.3 eV/Å or for 25 steps, and then, with its top image climbing and looser limits for the others, to 0.04 eV/Å or for 80 steps. A band that passes a resting place is split there. A top image that hasn't settled is then moved on its own, by BFGS. A hop is given up if its ends relax to other places, if over 0.12 eV/Å is left on its top image, or if an atom jumps over 2.2 Å between images. In a larger cell BFGS relaxes each form and saddle to 0.01 eV/Å or for 110 steps, with a saddle kept from moving along its unstable mode, or along its band if none is found. It counts as lost there if its fastest atom's distance to one of its 4 nearest neighbours changes by over 0.3 Å. Any band still running 120 minutes into the search is stopped, and so is any relaxation at 180 minutes.", "Fixed settings of the denser bands in PET-MAD: up to 12 hops that still have no saddle, and may decide the easiest path or the barrier that was asked for, get such bands from two starts, and keep the lower. Those have 7 to 35 images between their ends, whatever number the run has set, and springs of 5 eV/Å². FIRE moves them whole for up to 250 steps, and only then do their top images climb, by BFGS. They are given up 220 minutes into the search, and in this potential the search's other two limits on time are 180 minutes longer than usual.", "Fixed settings of DFT's correction of a hop: it takes up to 10 quasi-Newton steps, which start from the potential's force constants and move no atom over 0.2 Å. They end once the next is predicted to change the energy by under 0.02 eV, or 0.06 after the last that is allowed, and that change is added. A saddle whose first forces reach 0.15 eV/Å (rms) is also tested by a step off it, if any step is left.", "The remaining notes are on the crystal's structure and ground state.", "The gap in r²SCAN is typically 20 to 30% too narrow, by our tests."], "caution": "The crystal's structure or ground state is in some doubt; see the notes after the results.", "structure": {"cell": {"a": 4.773, "b": 4.678, "c": 5.012, "beta": 104.31}, "sites": [["Mg", "4i", 0.3083, 0, 0.6984], ["C", "2a", 0, 0, 0], ["C", "4i", 0.1957, 0, 0.2386]], "relaxed_in": "r²SCAN", "starting_structure": "a calculated one from the Materials Cloud three-dimensional crystals database, as copied in the data set Massive Atomic Diversity"}, "values": {"barrier_eV": 0.44, "path_crosses_the_crystal": "along [101]", "hops_calculated_in_DFT": [{"between": "form A and form B", "atoms_move_by_Å": [1.78, 1.77], "saddle_above_the_lowest_form_eV": 0.44}], "energy_above_the_lowest_form_eV": {"form A": 0.0, "form B": 0.3}, "neighbours_of_the_ion_that_moves_farthest": {"at_the_limiting_saddle": "5 C at 2.00 to 2.27 Å, 2 more C at 2.43 Å and 2 Mg at 2.45 to 2.49 Å", "nearest_other_atom_there": "Mg at 2.88 Å", "nearest_C_there_had_they_not_moved": "1.60 to 2.36 Å", "nearest_C_when_it_is_on_its_lattice_site": "6 at 2.23 to 2.50 Å"}, "size_correction_in_the_barrier_eV": -0.03, "by_the_learned_potential_alone": {"barrier_eV": 0.27, "energies_along_the_limiting_hop_without_size_correction_eV": [0.0, 0.03, 0.11, 0.21, 0.29, 0.3, 0.28], "limiting_hop_bows_by_Å": 0.0}}, "ground_state": {"method": "r²SCAN", "program": "dft", "energy_above_hull_meV_per_atom": 112, "magnetic_order": "none"}, "notes_on_the_results": {"notes": ["As the potential relaxes it, without DFT, the interstitial can rest in several forms. Form A is at (0.50, 0.32, 0.50), with 4 C at 2.11 to 2.16 Å and 4 Mg at 2.49 Å. Form B, which is 0.15 eV higher, is at (0.00, 0.32, 0.00), with 5 C at 1.97 to 2.14 Å, 2 more C at 2.39 Å and 2 Mg at 2.41 Å.", "On the potential's interstitial and saddle, r²SCAN found forces of 0.15 eV/Å (rms). Relaxing them in r²SCAN moved atoms by up to 0.16 Å. That took 1 step for the interstitial and 1 step for the saddle.", "Of 20 candidate hops, the potential has a finished band for 16. The search dropped 1 of the 20 beforehand, for lying over about 5 eV halfway or for sliding to another resting place. With no correction for the cell's size, it has the limiting hop's top at 0.30 eV. The lowest hops that this calculation left to the potential are one from form A to form A, of 1.67 Å along b, with its top at 0.27 eV; one from form A to form B, in which 2 atoms move together, by 2.12 and 1.78 Å, at 0.68 eV; one from form A to form A, in which 2 atoms move together, by 2.12 and 1.77 Å, at 0.77 eV. Those with no finished band include one from form B to form B, of 1.73 Å along b, whose roughly relaxed middle lies at 0.42 eV.", "Joining hops into one network in all three directions takes 0.63 eV without a size correction, by a calculation that rests partly on structures which only the potential relaxed.", "In the supercell the potential has 0.30 eV for the saddle that limits its own easiest path, and on the same structures, with no atom moved, a second potential, PET-OMat, has 0.31 eV.", "The remaining notes are on the crystal's structure and ground state.", "Another structure of this formula, one from the Materials Project in space group Pnnm, lies 53 meV per atom below the crystal."]}, "run_times": {"this_property": ["The learned potential PET-MAD, relaxations and nudged elastic bands for an interstitial's hops, then single points of the smaller cell in PET-OMat (61 atoms, at least 16 paths, minima and saddles relaxed again with 301 atoms): 70 min on 16 vCPUs (AMD EPYC).", "The learned potential PET-MAD, finite-difference Hessian to precondition DFT's steps, 3 runs (61 atoms): 40 to 42 s each on 4 vCPUs (Intel Xeon), summing to 2.0 min.", "r²SCAN single point, 7 runs (61 atoms, 1 k-point, charged cell): 7 to 12 s each on 4 vCPUs (AMD EPYC), summing to 63 s.", "Together these used 19 vCPU-hours."]}}